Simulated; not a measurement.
{"material": "amorphous Al₅₉La₂₇Hf₇Si₇ oxynitride with 33% N", "family": "amorphous high-κ oxides", "design": {"base": "Al", "second": "Hf", "second_percent": 7, "third": "La", "third_percent": 27, "fourth": "Si", "fourth_percent": 7, "nitrogen": 33}, "nominal_atomic_percent": {"Al": 25.13, "Hf": 2.98, "La": 11.5, "N": 18.94, "O": 38.46, "Si": 2.98}, "method": "One cell of this glass, which learned potentials quenched from the melt and DFT then relaxed. One cell's values scatter about the glass's. Springs kept the hot anions from pairing. So fast a quench leaves more disorder than a real glass has, and the composition may really crystallise or unmix. VASP then calculated the cells in r²SCAN+rVV10 at one k-point, without spin. A cell counts as relaxed if no force is over 0.15 eV/Å. A learned potential proposes how the ions follow a strain or a field, and directions in which it slides are pinned. That can leave one cell's modulus a fifth too high. The moduli are Voigt's averages, an upper bound. Neighbours are counted within 1.32 times the cation's usual distance to its three nearest anions, and their means are over the cations. The mean bond length averages each kind of bond's median. The formation energy is from the elements' crystals and molecules, whose runs had their own cutoff and k-meshes, with no correction. The electrons' responses are plain r²SCAN's. The spectrum is of independent electrons on a finer mesh, with the empty bands raised by HSE06's shift. Tauc's line is fitted where α is 30,000 to 200,000 per cm, and no gap is given where it ends well below the cells' lowest transitions. The index is at 633 nm, from ε∞ in a finite field, with that spectrum's dispersion.", "check_against_measurements": {"summary": "Against measurements on dense films and bulk glasses of oxides and oxynitrides, this method's mean error, and its root-mean-square error in a change, were: density 1% low and 5% (45 cases); Young's modulus 18% low and 21% (29 cases); index 1% high and 3% (34 cases); dielectric constant κ 3% low and 37% (76 cases); Tauc gap 13% low and 23% (31 cases, and 1 with no value). Over amorphous materials of all sorts, they were 1% high and 2% for 50 bond lengths, and 1% high and 13% for 53 coordination numbers. No formation energy or thermal conductivity was compared.", "properties": {"density": {"bar": "met", "least_change_taken_as_resolved": "12%"}, "Young's modulus": {"bar": "missed, with an error in a change of 21% (23% among films), against a bar of 11% and 64% for predicting no change", "least_change_taken_as_resolved": "26%"}, "refractive index": {"bar": "missed, with an error in a change of 4.1% among films, against a bar of 3.5% and 19% for predicting no change", "least_change_taken_as_resolved": "7%"}, "dielectric constant κ": {"bar": "missed, with an error in a change of 37% (45% among films), against a bar of 15% and 90% for predicting no change", "least_change_taken_as_resolved": "57%"}, "Tauc gap": {"bar": "missed, with an error in a change of 23%, against a bar of 9% and 39% for predicting no change", "least_change_taken_as_resolved": "26%"}, "mean bond length": {"bar": "missed, with an error in a change of 2.7% among films, against a bar of 2% and 22% for predicting no change", "least_change_taken_as_resolved": "4%"}, "mean coordination number": {"bar": "missed, with an error in a change of 13% (15% among films), against a bar of 10% and 69% for predicting no change", "least_change_taken_as_resolved": "17%"}}}, "atoms_in_the_cell": {"Al": 25, "Hf": 3, "La": 12, "N": 19, "O": 39, "Si": 3}, "density_g_per_cm3": 4.709, "youngs_modulus_gpa": 113.901, "mean_coordination": 4.953, "mean_bond_length_angstrom": 2.124, "formation_energy_ev_per_atom": -2.717, "static_dielectric_constant": 15.61, "refractive_index": 1.996, "tauc_gap_ev": 4.183, "bulk_modulus_gpa": 94.148, "shear_modulus_gpa": 43.863, "electronic_dielectric_constant": 3.852, "hse06_gap_between_levels_at_gamma_ev": 3.923, "failures": [], "structure_from_the_learned_potential": {"cubic_cell_side_angstrom": 11.073, "positions_angstrom": {"Al": [[9.125, 0.389, 0.028], [1.489, 0.223, 2.175], [4.123, 1.839, 1.219], [9.143, 9.517, 1.606], [0.916, 3.948, 6.646], [6.863, 1.536, 1.659], [10.905, 6.769, 5.965], [0.832, 6.715, 0.503], [3.914, 7.243, 10.918], [0.63, 4.624, 9.494], [7.083, 10.498, 7.628], [6.878, 8.872, 3.178], [2.337, 1.381, 7.407], [7.814, 3.636, 2.749], [8.82, 0.599, 3.442], [0.607, 8.262, 2.634], [8.111, 6.088, 7.698], [0.411, 1.386, 4.877], [3.461, 4.474, 7.768], [0.34, 9.731, 10.916], [0.657, 1.801, 10.379], [9.113, 5.957, 10.106], [4.896, 9.194, 7.991], [2.686, 4.373, 10.877], [6.877, 4.361, 5.392]], "Hf": [[2.086, 9.687, 5.471], [3.65, 9.6, 2.613], [5.557, 2.212, 7.612]], "La": [[5.694, 0.763, 4.655], [4.674, 5.274, 2.471], [8.849, 6.4, 2.713], [2.205, 7.413, 8.164], [9.053, 2.262, 7.896], [5.482, 7.413, 5.484], [0.945, 3.868, 2.601], [3.287, 10.606, 10.195], [9.032, 9.346, 5.372], [6.677, 8.381, 10.617], [10.068, 8.735, 8.503], [6.416, 4.309, 10.36]], "N": [[5.941, 10.439, 9.155], [0.372, 8.544, 6.071], [7.519, 10.432, 3.789], [0.085, 3.199, 5.214], [3.787, 3.625, 1.041], [6.983, 2.082, 9.146], [1.505, 0.495, 6.042], [0.985, 3.517, 11.015], [3.209, 0.264, 1.541], [9.586, 3.981, 3.013], [4.294, 7.993, 9.28], [2.446, 5.075, 9.141], [7.313, 0.387, 0.323], [6.333, 9.053, 6.816], [6.742, 4.857, 3.62], [9.597, 9.641, 10.862], [1.282, 5.728, 6.321], [1.652, 9.634, 3.214], [10.916, 6.249, 10.087]], "O": [[0.393, 6.467, 2.237], [7.671, 8.538, 1.638], [0.824, 0.27, 0.446], [1.159, 9.303, 9.43], [9.935, 0.51, 4.756], [5.735, 3.08, 5.813], [5.241, 8.29, 3.106], [1.758, 1.23, 9.11], [0.93, 8.46, 0.869], [2.743, 4.976, 3.965], [9.499, 0.207, 1.848], [9.999, 8.681, 2.91], [4.049, 0.972, 7.616], [7.628, 7.731, 4.315], [3.35, 9.226, 7.062], [9.507, 6.909, 7.052], [11.003, 3.743, 8.118], [6.953, 0.925, 6.691], [8.848, 10.46, 7.707], [6.852, 5.701, 6.578], [5.341, 6.332, 0.342], [5.329, 1.571, 2.457], [7.141, 3.217, 1.152], [2.553, 6.189, 0.475], [3.972, 10.308, 4.481], [0.972, 1.554, 3.158], [2.959, 7.469, 4.834], [8.116, 7.235, 9.166], [7.725, 1.924, 3.23], [2.48, 3.152, 7.014], [4.956, 3.923, 8.48], [4.879, 1.347, 10.706], [8.54, 3.705, 5.717], [3.891, 8.765, 0.741], [8.436, 4.76, 8.885], [3.841, 5.647, 6.437], [8.198, 5.811, 0.477], [10.049, 5.756, 4.788], [9.987, 1.509, 10.053]], "Si": [[6.326, 0.793, 10.074], [9.801, 4.1, 4.71], [2.631, 5.94, 5.284]]}}, "structure_relaxed_by_dft": {"cubic_cell_side_angstrom": 11.074, "positions_angstrom": {"Al": [[9.126, 0.388, 0.033], [1.492, 0.228, 2.169], [4.116, 1.848, 1.222], [9.143, 9.517, 1.616], [0.917, 3.938, 6.649], [6.854, 1.524, 1.665], [10.899, 6.765, 5.963], [0.835, 6.729, 0.492], [3.922, 7.258, 10.916], [0.631, 4.628, 9.493], [7.094, 10.499, 7.642], [6.874, 8.86, 3.175], [2.336, 1.384, 7.411], [7.808, 3.623, 2.753], [8.813, 0.597, 3.443], [0.611, 8.258, 2.646], [8.1, 6.107, 7.689], [0.408, 1.38, 4.867], [3.47, 4.471, 7.77], [0.344, 9.737, 10.924], [0.653, 1.808, 10.379], [9.116, 5.961, 10.097], [4.908, 9.19, 7.99], [2.694, 4.385, 10.875], [6.867, 4.366, 5.401]], "Hf": [[2.091, 9.686, 5.463], [3.653, 9.606, 2.606], [5.546, 2.199, 7.625]], "La": [[5.69, 0.775, 4.661], [4.686, 5.29, 2.473], [8.848, 6.394, 2.708], [2.21, 7.406, 8.167], [9.056, 2.256, 7.891], [5.462, 7.446, 5.485], [0.927, 3.884, 2.589], [3.293, 10.616, 10.183], [9.033, 9.337, 5.371], [6.676, 8.388, 10.626], [10.071, 8.748, 8.51], [6.431, 4.304, 10.366]], "N": [[5.933, 10.446, 9.157], [0.371, 8.54, 6.064], [7.503, 10.432, 3.772], [0.068, 3.181, 5.232], [3.791, 3.644, 1.045], [6.991, 2.073, 9.151], [1.513, 0.497, 6.035], [0.992, 3.529, 11.018], [3.214, 0.261, 1.531], [9.576, 3.97, 3.02], [4.265, 8.034, 9.286], [2.447, 5.075, 9.14], [7.309, 0.372, 0.332], [6.365, 9.031, 6.843], [6.739, 4.852, 3.619], [9.599, 9.64, 10.872], [1.276, 5.72, 6.318], [1.649, 9.65, 3.218], [10.924, 6.26, 10.072]], "O": [[0.393, 6.462, 2.226], [7.675, 8.532, 1.641], [0.833, 0.278, 0.44], [1.164, 9.301, 9.436], [9.935, 0.497, 4.749], [5.73, 3.081, 5.831], [5.239, 8.271, 3.103], [1.74, 1.228, 9.103], [0.933, 8.469, 0.881], [2.743, 4.961, 3.969], [9.502, 0.207, 1.855], [10.0, 8.671, 2.913], [4.038, 0.947, 7.634], [7.625, 7.731, 4.318], [3.385, 9.19, 7.022], [9.499, 6.928, 7.042], [11.011, 3.728, 8.126], [6.941, 0.915, 6.698], [8.857, 10.493, 7.736], [6.835, 5.718, 6.574], [5.35, 6.333, 0.304], [5.317, 1.569, 2.461], [7.134, 3.203, 1.159], [2.559, 6.216, 0.458], [4.003, 10.288, 4.48], [0.976, 1.558, 3.153], [2.936, 7.464, 4.807], [8.115, 7.239, 9.163], [7.716, 1.917, 3.233], [2.49, 3.153, 7.008], [4.957, 3.915, 8.49], [4.888, 1.364, 10.717], [8.526, 3.708, 5.724], [3.952, 8.773, 0.746], [8.436, 4.77, 8.868], [3.837, 5.653, 6.439], [8.208, 5.814, 0.474], [10.052, 5.747, 4.79], [9.984, 1.51, 10.054]], "Si": [[6.33, 0.792, 10.085], [9.798, 4.089, 4.717], [2.623, 5.933, 5.289]]}}, "run_times": ["melt and quench on the learned potential PET-MAD-S 1.6 (with VASP's single points, to correct its pressure), 6 runs (101 to 103 atoms): 3,400 to 6,140 s each on 4 vCPUs (AMD EPYC, Intel Xeon).", "r²SCAN+rVV10 relaxation in VASP, 6 runs (101 to 103 atoms): 434 to 728 s each on 16 vCPUs (AMD EPYC, Intel Xeon).", "r²SCAN response to a field in VASP, 4 runs (101 to 103 atoms): 1,318 to 2,484 s each on 16 vCPUs (AMD EPYC, Intel Xeon).", "r²SCAN+rVV10 force constants in VASP, 4 runs (101 to 103 atoms): 713 to 989 s each on 16 vCPUs (AMD EPYC, Intel Xeon).", "r²SCAN+rVV10 elastic constants in VASP, 6 runs (101 to 103 atoms): 1,029 to 1,833 s each on 16 vCPUs (AMD EPYC, Intel Xeon).", "HSE06 levels in VASP, 4 runs (101 to 103 atoms): 242 to 329 s each on 16 vCPUs (AMD EPYC, Intel Xeon).", "r²SCAN optical spectrum in VASP, 4 runs (101 to 103 atoms): 476 to 757 s each on 16 vCPUs (AMD EPYC, Intel Xeon).", "r²SCAN response to a field in VASP (again, by damped steps, as the Born charges had missed their sum rule) (101 atoms): 3,376 s on 16 vCPUs (AMD EPYC)."]}